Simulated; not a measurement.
{"formula": "NiRh2Zn", "space_group": "Cm", "property": "relaxed structure and formation energy", "method": {"name": "r²SCAN", "program": "dft", "known_error": "On magnetic metals in our tests, it missed measured formation enthalpies by 0.08 eV per atom and volumes by 2% on average. Its competing phases and elements may have used any of our builds. Put on one zero, their energies agreed within 0.13 meV per atom in nine of ten, but about one magnetic run in fifty ended in another state."}, "notes": ["A learned potential took the relaxation's first steps, and DFT finished it. No distortion of lower symmetry was looked for, except any that an order of spins or orbitals brings, so the crystal may be unstable against one.", "The hull is built from a list of measured and predicted phases of these elements, in the same method. Most of those were relaxed by a learned potential and then loosely by DFT, which in a few left the potential's cell as it was.", "In our tests the cohesive energies of 22 transition metals missed by 0.4 eV per atom on average, and a compound carries its elements' errors in proportion.", "The states at the Fermi level are averaged over about 0.1 eV.", "A label such as Rh1 counts that element's sites, in the structure's order.", "The formation energy is relative to ferromagnetic fcc Ni, fcc Rh and hcp Zn."], "caution": "Some of these results are doubtful; see the notes after them.", "structure": {"cell": {"a": 8.733, "b": 2.703, "c": 4.434, "beta": 101.53}, "sites": [["Ni", "2a", 0, 0, 0], ["Rh", "2a", 0.2526, 0, 0.7456], ["Rh", "2a", 0.5022, 0, 0.5057], ["Zn", "2a", 0.7476, 0, 0.2362]], "relaxed_in": "r²SCAN", "before_relaxation": {"source": "a calculated one from the Alexandria database", "space_group": "Cm", "cell": {"a": 8.838, "b": 2.733, "c": 4.509, "beta": 101.11}, "sites": [["Ni", "2a", 0, 0, 0], ["Rh", "2a", 0.2531, 0, 0.7449], ["Rh", "2a", 0.5038, 0, 0.5069], ["Zn", "2a", 0.7492, 0, 0.2362]]}}, "values": {"formation_energy_eV_per_atom": -0.133, "energy_above_hull_meV_per_atom": 86, "cohesive_energy_eV_per_atom": 4.38, "band_gap_eV": 0.0, "states_at_fermi_level_per_eV_per_atom": 0.93, "unenhanced_sommerfeld_coefficient_mJ_per_K2_per_mol_of_atoms": 2.19, "density_g_per_cm3": 10.68, "volume_Å3_per_atom": 12.82, "magnetic_order": "antiferromagnetic", "kind_of_order_is_decided_in_this_method": false, "net_moment_μB_per_formula_unit": 0.0, "dimensions_of_bonding": 3, "is_polar": true, "nearest_neighbours_Å": {"Rh–Zn": 2.57, "Ni–Rh": 2.58}, "neighbours": {"Ni": "7 Rh at 2.58 to 2.67 Å, 3 Zn (2 at 2.59 and 1 at 2.62 Å) and 2 Ni at 2.70 Å [cuboctahedron]", "Rh1": "4 Zn (2 at 2.57 and 2 at 2.63 Å), 3 Ni (2 at 2.61 and 1 at 2.67 Å) and 5 Rh (3 at 2.61 and 2 at 2.70 Å) [cuboctahedron]", "Rh2": "4 Ni (2 at 2.58 and 2 at 2.62 Å), 5 Rh (3 at 2.61 and 2 at 2.70 Å) and 3 Zn (1 at 2.65 and 2 at 2.67 Å) [cuboctahedron]", "Zn": "7 Rh at 2.57 to 2.67 Å, 3 Ni (2 at 2.59 and 1 at 2.62 Å) and 2 Zn at 2.70 Å [cuboctahedron]"}, "lowest_mixture_of_other_formulas": [{"formula": "RhZn", "space_group": "Pm-3m", "share_of_atoms": 0.5, "formation_energy_eV_per_atom": -0.436, "structure_is_from": "the Materials Project"}, {"formula": "Ni4Rh", "space_group": "I4/m", "share_of_atoms": 0.312, "formation_energy_eV_per_atom": -0.002, "structure_is_from": "Alexandria"}, {"formula": "Rh", "share_of_atoms": 0.188}], "energy_above_that_mixture_meV_per_atom": 86}, "notes_on_the_results": {"notes": ["Another structure of this formula, one built by analogy with a form of FeRh₂Zn, in space group Fm-3m, lies 56 meV per atom below the crystal. That structure has a formation energy of −0.189 eV per atom and 12.9 Å³ per atom, and is listed with 4 atoms in its primitive cell. On its own mesh of k-points, that structure's gap is zero in r²SCAN.", "The magnetic order is undecided, since the lowest states are too close to rank with confidence. DFT often gives a metal weak moments that the real one lacks, so this one's may not be real."]}, "run_times": {"relaxation_and_ground_state": ["The learned potential PET-OMat, first guess at the structure, which DFT may not use (4 atoms): 7 s on 4 vCPUs (AMD EPYC).", "r²SCAN single point, 10 runs: from 16 s (4 atoms, 640 k-points, light settings) to 1.7 min (8 atoms, 320 k-points, spin-polarised, light settings) on 4 vCPUs (Intel Xeon), summing to 6.9 min.", "r²SCAN single point, 3 runs (8 atoms, spin-polarised): from 12 s (320 k-points, light settings) to 75 s (2,160 k-points) on 16 vCPUs, summing to 2.0 min.", "r²SCAN relaxation, 5 runs (4 atoms): from 20 s (784 k-points, spin-polarised, 4 steps) to 68 s (4,320 k-points, 5 steps) on 16 vCPUs (Intel Xeon), summing to 3.4 min.", "r²SCAN single point with band energies (8 atoms, 2,160 k-points, bands at 590 k-points, spin-polarised): 2.1 min on 16 vCPUs (Intel Xeon).", "Together these used 2.5 vCPU-hours."]}}